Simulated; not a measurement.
{"formula": "Ca2Pt2Sb", "space_group": "C2/c", "property": "plasma frequency and Fermi velocity", "method": {"name": "r²SCAN", "program": "The DFT code and BoltzTraP2 26.3.1", "known_error": "In our tests on 28 metals, its plasma frequencies missed the measured ones by 13% in the median and were mostly too high, most of all in the magnets Fe and FeSn, at 1.7 and 2.6 times the measured."}, "notes": ["BoltzTraP2 interpolated the bands from 1944 irreducible k-points. The sums over the Fermi surface are at 300 K, without spin–orbit coupling. The plasma frequency is Drude's, unscreened. All electrons are taken to have one mean free path λ, which isn't calculated. Correlations that make electrons heavier are left out."], "values": {"plasma_frequency_eV": 2.98, "rms_fermi_velocity_1e5_m_per_s": 4.43, "resistivity_times_mean_free_path_1e-16_ohm_m2": 26.3, "lowest_plasma_frequency_eV": 1.86, "highest_plasma_frequency_eV": 4.08, "resistivity_times_mean_free_path_along_best_axis_1e-16_ohm_m2": 15.1, "resistivity_times_mean_free_path_along_worst_axis_1e-16_ohm_m2": 59.6}, "structure": {"cell": {"a": 9.897, "b": 5.629, "c": 8.241, "beta": 103.73}, "sites": [["Ca", "8f", 0.1509, 0.1448, 0.1528], ["Pt", "8f", 0.1334, 0.3731, 0.4909], ["Sb", "4e", 0, 0.6676, 0.25]], "relaxed_in": "r²SCAN", "starting_structure": "a calculated one, made by putting other elements into a structure from the Materials Project or the Crystallography Open Database and relaxing it with the learned potential PET-OMat"}, "ground_state": {"method": "r²SCAN", "program": "dft", "energy_above_hull_meV_per_atom": 22, "magnetic_order": "none"}, "notes_on_the_results": {"notes": ["The plasma frequency is 4.08 eV at 2° from the normal to the ab plane, 2.57 along b and 1.86 at 2° from a, with a root mean square of 2.98. On their own k-mesh, these sums have 0.39 states per eV and atom at the Fermi level.", "The resistivity times λ is 15.1 × 10⁻¹⁶ Ω m² normal to the ab plane, 32.1 along b and 59.6 along a, with a harmonic mean of 26.3."]}, "run_times": {"this_property": ["r²SCAN single point with band energies, 8 runs (10 atoms, 200 k-points): from 13 s (bands at 93 k-points) to 36 s (bands at 972 k-points) on 16 vCPUs (AMD EPYC), summing to 3.5 min.", "BoltzTraP2, band interpolation and Boltzmann transport, 4 runs (10 atoms): from 3 s (4 bands, 93 irreducible k-points) to 18 s (4 bands, 1,944 irreducible k-points) on 4 vCPUs (AMD EPYC), summing to 28 s.", "Together these used 58 vCPU-minutes."]}}